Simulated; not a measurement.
{"material": "Im-3m Nb(111) on Pnma Fe₃C(110)", "family": "joints between two conductors", "design": {"substrate": "Fe3C", "film": "Nb", "fit": 1}, "method": "One abrupt interface between two stoichiometric slabs in vacuum, at 0 K, with the film strained to the substrate. Indices are on the axes of each space group's standard setting. Each crystal was relaxed beforehand in r²SCAN+rVV10 in VASP. The learned potential PET-MAD ranked its faces and endings, and with D3 chose the arrangement, and but for magnetic metals and some other magnets set the film's thinning and inner displacements and each slab's far face, which DFT holds as they are. r²SCAN+rVV10 in our DFT code (PAW, 480 eV, dipole correction) relaxed up to 6 Å on each side of the interface, and the same atoms of each slab alone, for up to three pairs of endings. The values are those of the pair with the highest work of separation less the cost of its two cuts, which is the potential's less what the bare slabs gain in DFT.", "check_against_measurements": {"summary": "The works were compared with published values for 30 pairs. The 6 pairs of solid elements, whose values rest on estimated surface energies, were 0.27 J/m² off (root mean square), but the 24 of a metal on a carbide, nitride or boride, mostly measured as liquid drops and then raised by 28% (the median by which the solid metals' calculated surface energies exceed their liquids' measured surface tensions), were 1.3 J/m² too high on average, and their differences hardly beat predicting none (1.15 against 1.26 J/m²). The work functions of 41 faces, nearly all of elements, were 0.31 eV off, and 0.11 eV too low on average. Works between other compounds, and the distance, are unchecked. About a fifth of the library was added after this comparison: most of its magnets, ordered alloys and semimetals, every crystal of over 24 atoms, and those with Pr, Nd or a noble gas.", "properties": {"work of separation": {"bar": "missed, with an error in a change of 1.18 J/m², against a bar of 0.45 and 1.44 for predicting no change", "least_change_taken_as_resolved": "1.45 J/m²"}, "contact potential": {"bar": "missed, with an error in a change of 0.41 eV, against a bar of 0.30 and 0.82 for predicting no change", "least_change_taken_as_resolved": "0.45 eV"}}}, "warnings": ["r²SCAN often makes a magnetic metal's moments too large, as it may Fe₃C's.", "Nothing tests whether the two crystals would react, or whether this interface could be grown. Other faces, endings or oxygen contents can give very different values."], "substrate": {"formula": "Fe3C", "space_group": "Pnma", "lattice_lengths_A": [5.168, 6.52, 4.538], "face": "(110)", "cells_in_the_ending": 1, "outer_planes_before_relaxing": "FeC, Fe₃ at 0.5 Å, Fe at 0.7 Å, FeC at 1.1 Å", "bare_work_function_eV": 4.55}, "film": {"formula": "Nb", "space_group": "Im-3m", "lattice_lengths_A": [3.294, 3.294, 3.294], "face": "(111)", "cells_in_the_ending": 1, "outer_planes_before_relaxing": "Nb, Nb at 1.0 Å, Nb at 1.9 Å, Nb at 2.9 Å", "note": "The lattice lengths are the unstrained crystal's, and the bare levels the strained film's.", "bare_work_function_eV": 3.86}, "fit": "2 cells of Nb(111) on 1 of Fe₃C(110), with [10-1] along [001], in 37.8 Å² and 74 atoms; the film is strained by +3.1% and −2.6% in the plane and −0.2% along its normal", "values": {"work_of_separation_J_per_m2": 4.62, "shortest_distance_across_A": 2.23, "contact_potential_eV": -0.69}, "standard_errors": {"work_of_separation_J_per_m2": 0.1, "contact_potential_eV": 0.07}, "definitions": {"work_of_separation_J_per_m2": "The energy to part the interface into two relaxed slabs, with the film still strained.", "shortest_distance_across_A": "The shortest distance between an atom of the substrate and one of the film.", "contact_potential_eV": "The film's work function less the substrate's, on the bare faces that join.", "standard_errors": "Rough allowances for tied endings, a field in a slab, charge in r²SCAN's bands or a semimetal's gap on the k-mesh. They aren't statistical, and leave out the method's own error."}, "search": ["the learned potential PET-MAD, with D3's dispersion, relaxed 48 placings of 3 pairs of endings, and has a work of separation of 5.70 J/m² for this one", "Fe₃C ends, before relaxing and in one cell of its face, in FeC, Fe₃ at 0.5 Å, Fe at 0.7 Å, FeC at 1.1 Å", "the potential has no spin, and was given Cr in place of Fe", "in the search, magnetic Fe₃C kept its bulk's structure throughout"], "other_endings": ["in the same DFT with Fe₃C ending in C, Fe₃ at 0.5 Å, Fe at 0.7 Å, FeC at 1.0 Å, which ranks 0.09 J/m² behind: contact potential −0.82 eV and work of separation 4.81 J/m² (its joined cell's furthest atom, of Nb, moved 0.56 Å)", "in the same DFT with Fe₃C ending in Fe, FeC at 0.9 Å, Fe₃ at 1.4 Å, Fe at 1.6 Å, which ranks 0.35 J/m² behind: contact potential −0.25 eV and work of separation 4.61 J/m² (its joined cell's furthest atom, of C, moved 0.38 Å)", "another pair of endings ties with the first, in this ranking or in the potential's alone, so its values could have come first"], "bonding": "shortest distance across 2.23 Å (Nb–C, the film's atom first); contacts within 1.17 times their covalent radii and 0.7 Å of both atoms' shortest: Nb–C 7.9 per nm² at 2.23–2.26 Å, Nb–Fe 29.1 per nm² at 2.47–3.02 Å", "magnetism": ["bulk Fe₃C is ferromagnetic, with 2.4 to 2.5 µB on Fe and 7.0 µB for each formula unit, which came lowest from 7 collinear starts in VASP's r²SCAN before it was relaxed, by 139 meV for each magnetic atom; longer and non-collinear orders weren't tried, and the real crystal's may differ", "in our DFT code's spheres, which differ from VASP's, its magnetic atoms nearest the interface have 2.1 to 2.6 µB on Fe, against 2.4 to 2.9 µB on Fe at the bare face; inside the slab they have 2.3 µB on Fe", "with spins started as in the bulk, the joined cell has 84.0 µB, and its parts 87.3"], "moments_of_the_structures_atoms_bohr_magnetons": [2.78, -0.22, 2.8, 2.61, 2.7, 2.57, -0.16, 2.28, 2.35, -0.17, 2.45, 2.27, 2.32, 2.44, -0.19, 2.28, 2.29, -0.17, 2.46, 2.32, 2.31, 2.46, -0.17, 2.32, 2.3, -0.17, 2.47, 2.36, 2.3, 2.43, -0.18, 2.27, 2.28, -0.17, 2.39, 2.36, 2.38, 2.57, -0.17, 2.3, 2.17, -0.1, 2.14, 2.64, 2.25, 2.31, -0.11, 2.54, -0.34, -0.14, 0.12, -0.04, 0.04, -0.02, -0.01, -0.01, 0.05, -0.0, -0.01, -0.02, -0.14, -0.38, -0.1, 0.11, -0.04, 0.02, -0.01, -0.01, 0.0, -0.02, -0.07, -0.07, 0.09, -0.14], "structure": {"cell_A": [[4.538, 0.0, 0.0], [0.0, 8.32, 0.0], [0.0, 0.0, 38.4]], "symbols": "Fe C Fe Fe Fe Fe C Fe Fe C Fe Fe Fe Fe C Fe Fe C Fe Fe Fe Fe C Fe Fe C Fe Fe Fe Fe C Fe Fe C Fe Fe Fe Fe C Fe Fe C Fe Fe Fe Fe C Fe Nb Nb Nb Nb Nb Nb Nb Nb Nb Nb Nb Nb Nb Nb Nb Nb Nb Nb Nb Nb Nb Nb Nb Nb Nb Nb", "substrate_atoms": 48, "positions_from_the_learned_potential_A": [[0.74, 4.6, 7.52], [1.99, 2.99, 7.56], [1.53, 6.87, 7.91], [1.53, 1.06, 8.01], [3.8, 8.27, 8.12], [3.8, 2.47, 8.22], [4.26, 6.35, 8.57], [3.01, 4.74, 8.62], [1.53, 2.99, 9.54], [0.28, 1.39, 9.59], [0.74, 5.27, 9.94], [0.74, 7.78, 10.04], [3.01, 6.67, 10.15], [3.01, 0.86, 10.25], [2.55, 4.74, 10.6], [3.8, 3.14, 10.64], [0.74, 1.38, 11.57], [1.99, 8.1, 11.61], [1.53, 3.66, 11.96], [1.53, 6.17, 12.06], [3.8, 5.06, 12.17], [3.8, 7.57, 12.27], [4.26, 3.14, 12.62], [3.01, 1.53, 12.67], [1.53, 8.1, 13.59], [0.28, 6.49, 13.64], [0.74, 2.06, 13.99], [0.74, 4.57, 14.09], [3.01, 3.46, 14.2], [3.01, 5.97, 14.3], [2.55, 1.53, 14.65], [3.8, 8.25, 14.69], [0.74, 6.49, 15.62], [1.99, 4.89, 15.66], [1.53, 0.45, 16.01], [1.53, 2.96, 16.11], [3.8, 1.85, 16.22], [3.8, 4.36, 16.32], [4.26, 8.25, 16.67], [3.01, 6.64, 16.72], [1.53, 4.89, 17.64], [0.28, 3.28, 17.69], [0.74, 7.17, 18.04], [0.74, 1.36, 18.14], [3.01, 0.25, 18.25], [3.01, 2.76, 18.35], [2.55, 6.64, 18.7], [3.8, 5.04, 18.74], [3.65, 7.57, 30.88], [1.38, 0.63, 30.19], [3.65, 2.0, 29.38], [3.65, 7.54, 28.32], [1.38, 0.6, 27.41], [3.65, 1.96, 26.45], [3.65, 7.48, 25.51], [1.38, 0.53, 24.57], [3.65, 1.9, 23.6], [3.66, 7.42, 22.76], [1.46, 0.53, 21.64], [3.56, 1.88, 20.74], [3.99, 7.46, 20.18], [1.38, 3.41, 30.88], [3.65, 4.79, 30.19], [1.38, 6.16, 29.38], [1.38, 3.38, 28.32], [3.65, 4.76, 27.41], [1.38, 6.12, 26.45], [1.38, 3.33, 25.51], [3.65, 4.7, 24.55], [1.39, 6.05, 23.59], [1.37, 3.28, 22.7], [3.65, 4.63, 21.63], [1.57, 5.96, 20.55], [1.14, 3.31, 19.84]], "relaxed_positions_A": [[0.74, 4.6, 7.52], [1.99, 2.99, 7.56], [1.53, 6.87, 7.91], [1.53, 1.06, 8.01], [3.8, 8.27, 8.12], [3.8, 2.47, 8.22], [4.26, 6.35, 8.57], [3.01, 4.74, 8.62], [1.53, 2.99, 9.54], [0.28, 1.39, 9.59], [0.74, 5.27, 9.94], [0.74, 7.78, 10.04], [3.01, 6.67, 10.15], [3.01, 0.86, 10.25], [2.55, 4.74, 10.6], [3.8, 3.14, 10.64], [0.74, 1.38, 11.57], [1.99, 8.1, 11.61], [1.53, 3.66, 11.96], [1.53, 6.17, 12.06], [3.8, 5.06, 12.17], [3.8, 7.57, 12.27], [4.26, 3.14, 12.62], [3.01, 1.53, 12.67], [1.53, 8.1, 13.59], [0.29, 6.5, 13.63], [0.76, 2.07, 13.98], [0.77, 4.57, 14.1], [3.03, 3.45, 14.21], [3.03, 5.96, 14.3], [2.56, 1.53, 14.65], [3.8, 8.24, 14.67], [0.77, 6.51, 15.6], [2.02, 4.9, 15.68], [1.53, 0.48, 16.0], [1.57, 2.96, 16.15], [3.87, 1.84, 16.18], [3.85, 4.37, 16.36], [4.3, 8.21, 16.63], [3.02, 6.64, 16.7], [1.55, 4.94, 17.67], [0.36, 3.29, 17.75], [0.77, 7.22, 18.03], [0.72, 1.3, 18.35], [2.92, 0.3, 18.04], [3.09, 2.71, 18.27], [2.43, 6.51, 18.62], [3.71, 4.96, 18.91], [3.63, 7.52, 30.86], [1.37, 0.58, 30.17], [3.64, 1.94, 29.36], [3.64, 7.48, 28.3], [1.37, 0.54, 27.39], [3.64, 1.9, 26.43], [3.64, 7.43, 25.49], [1.37, 0.5, 24.55], [3.6, 1.89, 23.58], [3.66, 7.43, 22.71], [1.37, 0.54, 21.59], [3.51, 1.92, 20.74], [3.8, 7.52, 20.07], [1.37, 3.36, 30.86], [3.64, 4.74, 30.17], [1.37, 6.1, 29.36], [1.37, 3.32, 28.3], [3.64, 4.7, 27.39], [1.37, 6.06, 26.43], [1.37, 3.27, 25.49], [3.64, 4.67, 24.55], [1.38, 6.05, 23.59], [1.32, 3.29, 22.69], [3.6, 4.67, 21.66], [1.44, 6.01, 20.57], [1.14, 3.35, 19.87]], "largest_force_eV_per_A": 0.062}, "run_times": ["structure search with the learned potential PET-MAD and D3 (74 atoms): 175 s on 16 vCPUs (AMD EPYC).", "r²SCAN+rVV10 relaxation of a slab in our DFT code, 7 runs (26 to 74 atoms): 25 to 1,233 s each on 16 vCPUs (AMD EPYC, Intel Xeon).", "r²SCAN+rVV10 single point of a slab in our DFT code, 3 runs (74 atoms): 287 to 431 s each on 60 vCPUs (AMD EPYC).", "r²SCAN+rVV10 single point of a slab in our DFT code, 4 runs (26 to 48 atoms): 53 to 499 s each on 16 vCPUs (AMD EPYC, Intel Xeon)."]}